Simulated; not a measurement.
{"film": "amorphous Ta₂O₅", "guest": "Cd", "charge": "+2", "method": "Plane-wave PAW DFT in our DFT code, at Γ, in fixed periodic cells with one added atom of the guest. Many starts were proposed by a learned potential, and r²SCAN found every structure here, with a cutoff of 330 eV, coarse grids and a held total spin. Energies are single points at those structures, with a free spin and the program's search for lower electronic states, in r²SCAN, r²SCAN+rVV10 and PBEsol at 570 eV, and in HSE06 and DD-PBE0 at 510 eV. (The cutoffs are smooth, and the program's warnings quote their upper ends, 10% higher.) Another method may prefer another site, spin or path than r²SCAN's. DD-PBE0 is PBE0 with 1/ε∞ of exact exchange, here 0.23. A full shell with a wide gap was tested for a magnetic state only in r²SCAN. There is no spin–orbit coupling, and no thermal or zero-point term. A cell's highest filled and lowest empty Kohn–Sham levels are given where they lie at the guest, shifted for its images, which can put them outside the gap.", "cells": "The film is modelled by 6 periodic cells, with no surface, which were chosen from 8 for a low energy and a wide gap. First the learned potential PET-MAD-S 1.6 quenched them from the melt at a median rate of about 70 K/ps, with springs to keep hot anions from pairing. r²SCAN, in an earlier build of our DFT code, then aged each by keeping whichever of over 100 local disturbances lowered it, and r²SCAN+rVV10 relaxed it to zero stress. This record uses 3 of them.", "check_against_measurements": "This film and charge haven't been checked. In the method's main check, which it missed, singly charged ions' barriers in SiO₂ and As₂Se₃ were about a quarter too low. Six looser comparisons were from 56% too low to 31% too high, and four disputed or doubtful measurements were missed by factors of 2 to 9.", "known_errors": "Cells' barriers scatter by a median 21% of their mean. A missed chain leaves a barrier too high, and a missed site too low. Searched twice as hard from another seed, 11 barriers under 2.8 eV moved by a mean of 7% (37% at worst). Higher ones are usually too high: 11 moved by a mean of 12% (39% at worst), mostly downwards. The RPA, at r²SCAN's structures, differed from 113 full shells' barriers by a mean of 4%, and VASP's r²SCAN from 14 barriers by 1%. In cells four times as large, 9 barriers at charge +1 moved by a mean of 1.4%, and 3 other saddles weren't found again. Real films have rarer and deeper traps, and other defects, than a few small cells do.", "film_alone": {"atoms_in_a_cell": {"O": 75, "Ta": 30}, "density_g_per_cm3": 7.82, "r²SCAN_permittivity_at_Γ_as_a_median_of_three_cells": {"static": 22.33, "optical": 4.35}, "gap_at_Γ_eV": {"r²SCAN": 3.74, "r²SCAN+rVV10": 3.73, "PBEsol": 3.27, "HSE06": 4.81, "DD-PBE0": 5.39}}, "definitions": "A cell's barrier is the highest top on the lowest chain of hops found that takes the guest from its lowest site to a site at least 10 Å away, and counts from the lowest site. The search, in r²SCAN, pulled the guest from the low sites in many directions, ran elastic bands between some of them, converged the saddles that mattered, and relaxed to both sides of each. The other methods were run only at the first site and r²SCAN's one or two highest tops, so they can miss their own highest. It's that atom's own barrier, with no field and no other defect. The charge is the whole cell's, and the barrier has no correction for its images. The film's strain energy is that of its atoms as they stand, with the guest taken away, over the untouched film. Its lasting change compares the last site with the first, each emptied and relaxed. Two of the film's atoms count as bonded up to 0.33 Å over their covalent radii's sum, unless both are Si, Ge, B or P and they share two or more N, O or C neighbours. A bond is listed as broken or made only if their distance also changes by over 0.5 Å, and a metal's contacts with metals, Si or Ge aren't listed.", "this_charge's_mean_energy_over_the_stablest_at_mid-gap_eV": {"r²SCAN": 0.0, "HSE06": 0.0}, "mean_barrier_eV": {"r²SCAN": 2.03, "r²SCAN+rVV10": 2.03, "PBEsol": 1.79, "HSE06": 1.96, "DD-PBE0": 1.97}, "methods_spread_percent_of_r²SCAN's": 12, "methods_agree_on_the_cells'_order": true, "rates": {"about": "log₁₀ of the rate a second of such a move, from each method's mean barrier, with an assumed prefactor of 10¹³ a second, no field, and the film and the charge unchanged. An error of 0.2 eV is 1.5 powers of ten at 400 °C.", "100 °C": {"r²SCAN": -14.4, "r²SCAN+rVV10": -14.4, "PBEsol": -11.2, "HSE06": -13.5, "DD-PBE0": -13.6, "r²SCAN's_slowest_and_fastest_cells": [-21.0, -11.2]}, "400 °C": {"r²SCAN": -2.2, "r²SCAN+rVV10": -2.2, "PBEsol": -0.4, "HSE06": -1.7, "DD-PBE0": -1.7, "r²SCAN's_slowest_and_fastest_cells": [-5.8, -0.4]}}, "by_cell": {"cell 1": {"search": "202 pulls and 11 bands met 35 sites and 9 converged saddles, in 4,791 force calls, of which the last 3,688 gained little or nothing.", "barrier_eV": {"r²SCAN": 1.79, "r²SCAN+rVV10": 1.8, "PBEsol": 1.52, "HSE06": 1.69, "DD-PBE0": 1.72}, "r²SCAN": {"lowest_site": {"film's_bonds_changed": "none", "neighbours_Å": "O 2.23, O 2.24, O 2.24, O 2.34, O 2.44", "guest's_Bader_charge_e": 1.4, "cell's_moment_μB": 0, "film's_strain_energy_eV": 1.45, "atoms_within_3.6_Å_of_the_guest_xyz": "O -1.45 0.28 1.67; O 1.49 -0.81 -1.46; O -1.32 1.21 -1.35; O 2.14 0.37 0.88; O 0.02 -1.91 1.51; O 1.37 2.41 -0.87; Ta -0.39 2.97 -1.03; O -1.47 2.81 0.68; Ta -1.59 -1.51 2.54; Ta 3.33 -0.62 -0.33; O 2.78 -2.24 0.43"}, "highest_top": {"distance_from_the_lowest_site_Å": 8.9, "film's_bonds_changed_since_then": "none", "neighbours_Å": "O 2.14, O 2.21, O 2.26, O 2.26, O 2.46, O 2.52", "guest's_Bader_charge_e": 1.34, "cell's_moment_μB": 0, "film's_strain_energy_eV": 2.06, "atoms_within_3.6_Å_of_the_guest_xyz": "O 0.11 -1.72 1.27; O 1.08 1.88 -0.45; O -0.99 0.66 -1.91; O -2.14 -0.70 0.16; O 1.47 -0.47 -1.91; O 2.00 0.29 1.50; Ta 0.74 1.48 -2.25; Ta 0.90 -0.72 2.67; O -0.55 0.49 2.85; Ta -1.64 -2.68 0.54; Ta -2.89 0.07 -1.43; O -1.53 -2.79 -1.38; Ta 2.69 2.00 0.92"}, "hops": [{"top_eV": 1.47, "neighbours_at_the_top_Å": "O 2.08, O 2.08, O 2.33, O 2.66", "next_site_eV": 0.55, "neighbours_there_Å": "O 2.14, O 2.23, O 2.48, O 2.48, O 2.60", "guest_moves_Å": 4.9, "film's_largest_move_Å": 0.2, "lesser_sites_passed": 1}, {"top_eV": 1.5, "neighbours_at_the_top_Å": "O 2.05, O 2.08, O 2.24, O 2.53", "next_site_eV": 0.74, "neighbours_there_Å": "O 2.15, O 2.15, O 2.17, O 2.21", "guest_moves_Å": 2.8, "film's_largest_move_Å": 0.2}, {"top_eV": 1.79, "neighbours_at_the_top_Å": "O 2.14, O 2.21, O 2.26, O 2.26, O 2.46, O 2.52", "next_site_eV": 0.0, "neighbours_there_Å": "O 2.23, O 2.24, O 2.24, O 2.34, O 2.44", "guest_moves_Å": 6.0, "film's_largest_move_Å": 0.2, "lesser_sites_passed": 1}], "film's_bonds_changed_at_the_end": "none", "lasting_change_in_the_film_eV": 0.0}}, "cell 2": {"search": "314 pulls and 22 bands met 52 sites and 21 converged saddles, in 7,626 force calls, of which the last 3,865 gained little or nothing.", "barrier_eV": {"r²SCAN": 2.51, "r²SCAN+rVV10": 2.49, "PBEsol": 2.18, "HSE06": 2.41, "DD-PBE0": 2.43}, "r²SCAN": {"lowest_site": {"film's_bonds_changed": {"broken": {"Ta–O": 4}, "made": {"Ta–O": 4}}, "neighbours_Å": "O 2.11, O 2.18, O 2.25, O 2.42, O 2.59", "guest's_Bader_charge_e": 1.4, "cell's_moment_μB": 0, "film's_strain_energy_eV": 1.32, "atoms_within_3.6_Å_of_the_guest_xyz": "O 0.21 -1.83 1.02; O -1.96 0.78 -0.54; O 0.14 2.23 -0.19; O 1.05 -1.07 -1.89; O 2.33 0.87 0.70; O -2.15 -1.23 1.68; O -1.36 1.46 2.31; O 2.86 -1.43 -0.12; O 1.16 0.15 3.03; Ta -1.71 2.82 -0.74; Ta 1.96 2.82 0.40; O -1.46 -1.51 -2.81; Ta 1.85 -2.76 1.22"}, "highest_top": {"distance_from_the_lowest_site_Å": 7.8, "film's_bonds_changed_since_then": {"broken": {"Ta–O": 3}, "made": {"Ta–O": 7}}, "neighbours_Å": "O 2.09, O 2.12, O 2.23, O 2.36, O 2.57, O 2.62", "guest's_Bader_charge_e": 1.36, "cell's_moment_μB": 0, "film's_strain_energy_eV": 2.29, "atoms_within_3.6_Å_of_the_guest_xyz": "O -0.51 1.61 1.23; O 0.87 -1.11 -1.58; O 1.08 -1.54 1.20; O 1.10 1.93 -0.80; O -1.33 0.75 -2.07; O -1.98 -1.13 1.29; O -2.67 1.16 0.10; Ta -2.11 0.69 1.97; O -0.35 -0.09 2.96; Ta 2.02 -2.31 -0.45; Ta -0.45 -0.76 -3.00; Ta 0.33 3.16 0.50; O -2.09 -1.43 -2.01; O 0.78 1.01 -3.29"}, "hops": [{"top_eV": 0.95, "neighbours_at_the_top_Å": "O 2.13, O 2.19, O 2.25, O 2.32, O 2.60", "next_site_eV": 0.28, "neighbours_there_Å": "O 2.14, O 2.20, O 2.28, O 2.33, O 2.58", "guest_moves_Å": 0.1, "film's_largest_move_Å": 1.3}, {"top_eV": 0.54, "neighbours_at_the_top_Å": "O 2.23, O 2.23, O 2.34, O 2.38, O 2.53", "next_site_eV": 0.36, "neighbours_there_Å": "O 2.27, O 2.28, O 2.37, O 2.40, O 2.50", "guest_moves_Å": 0.2, "film's_largest_move_Å": 1.1, "lesser_sites_passed": 1}, {"top_eV": 2.48, "neighbours_at_the_top_Å": "O 2.15, O 2.16, O 2.21, O 2.41, O 2.68", "next_site_eV": 1.59, "neighbours_there_Å": "O 2.14, O 2.18, O 2.27, O 2.34, O 2.37, O 2.57", "guest_moves_Å": 5.6, "film's_largest_move_Å": 0.3, "lesser_sites_passed": 1}, {"top_eV": 2.24, "neighbours_at_the_top_Å": "O 2.14, O 2.19, O 2.25, O 2.26, O 2.47", "next_site_eV": 1.95, "neighbours_there_Å": "O 2.21, O 2.21, O 2.24, O 2.28, O 2.30, O 2.51, O 2.65", "guest_moves_Å": 2.6, "film's_largest_move_Å": 0.5}, {"top_eV": 2.51, "neighbours_at_the_top_Å": "O 2.09, O 2.12, O 2.23, O 2.36, O 2.57, O 2.62", "next_site_eV": 1.5, "neighbours_there_Å": "O 2.18, O 2.24, O 2.40, O 2.41, O 2.51, O 2.51", "guest_moves_Å": 3.1, "film's_largest_move_Å": 0.8}, {"top_eV": 2.42, "neighbours_at_the_top_Å": "O 2.12, O 2.15, O 2.25, O 2.32, O 2.39, O 2.46", "next_site_eV": 2.0, "neighbours_there_Å": "O 2.14, O 2.15, O 2.25, O 2.28, O 2.40, O 2.41", "guest_moves_Å": 1.9, "film's_largest_move_Å": 1.3, "lesser_sites_passed": 3}], "film's_bonds_changed_at_the_end": {"broken": {"Ta–O": 8}, "made": {"Ta–O": 6}}, "lasting_change_in_the_film_eV": 1.03}}, "cell 3": {"search": "144 pulls and 16 bands met 38 sites and 7 converged saddles, in 4,734 force calls, of which the last 3,755 gained little or nothing.", "barrier_eV": {"r²SCAN": 1.79, "r²SCAN+rVV10": 1.81, "PBEsol": 1.68, "HSE06": 1.77, "DD-PBE0": 1.77}, "r²SCAN": {"lowest_site": {"film's_bonds_changed": "none", "neighbours_Å": "O 2.11, O 2.12, O 2.26, O 2.31, O 2.50, O 2.59", "guest's_Bader_charge_e": 1.39, "cell's_moment_μB": 0, "film's_strain_energy_eV": 1.49, "atoms_within_3.6_Å_of_the_guest_xyz": "O -0.79 -1.56 -1.17; O -0.52 1.27 1.61; O 2.22 -0.45 0.06; O -1.16 1.14 -1.65; O 1.41 1.86 -0.88; O -2.17 -1.00 1.00; O -0.02 -1.33 2.48; O 1.12 -0.32 -2.63; Ta -1.69 0.00 2.56; Ta 0.42 1.71 -2.70; Ta 2.80 1.58 0.26; O 2.20 1.26 2.03; Ta 0.29 -2.13 -2.60; Ta -2.68 -2.17 -0.42; Ta 2.81 -2.16 0.33"}, "highest_top": {"distance_from_the_lowest_site_Å": 3.8, "film's_bonds_changed_since_then": {"broken": {"Ta–O": 1}}, "neighbours_Å": "O 2.09, O 2.14, O 2.14, O 2.25, O 2.53", "guest's_Bader_charge_e": 1.32, "cell's_moment_μB": 0, "film's_strain_energy_eV": 2.08, "atoms_within_3.6_Å_of_the_guest_xyz": "O -0.06 2.02 -0.52; O 1.46 -1.54 -0.33; O -1.39 -1.62 0.20; O -1.65 1.07 1.10; O 2.31 0.94 0.42; O 1.35 -1.55 2.13; Ta 0.46 -2.92 0.60; Ta -2.79 -0.94 -0.83; Ta 2.79 -0.75 1.16; Ta 1.74 2.56 -0.44; O -2.69 1.09 -1.40; O -1.76 -0.99 -2.52; Ta -1.96 2.58 -0.11"}, "hops": [{"top_eV": 1.1, "neighbours_at_the_top_Å": "O 2.00, O 2.04, O 2.27, O 2.59, O 2.68", "next_site_eV": 0.35, "neighbours_there_Å": "O 2.15, O 2.17, O 2.19, O 2.29, O 2.62", "guest_moves_Å": 2.9, "film's_largest_move_Å": 0.4}, {"top_eV": 1.79, "neighbours_at_the_top_Å": "O 2.09, O 2.14, O 2.14, O 2.25, O 2.53", "next_site_eV": 0.4, "neighbours_there_Å": "O 2.23, O 2.26, O 2.40, O 2.46, O 2.56, O 2.58", "guest_moves_Å": 5.0, "film's_largest_move_Å": 0.4, "lesser_sites_passed": 1}, {"top_eV": 1.56, "neighbours_at_the_top_Å": "O 2.07, O 2.15, O 2.16, O 2.56", "next_site_eV": 0.49, "neighbours_there_Å": "O 2.17, O 2.21, O 2.29, O 2.40, O 2.61", "guest_moves_Å": 4.9, "film's_largest_move_Å": 0.7}], "film's_bonds_changed_at_the_end": {"broken": {"Ta–O": 1}}, "lasting_change_in_the_film_eV": 0.0}}}, "doubts": ["Some of these results are doubtful; see the notes after them."], "notes_on_the_results": {"doubts": ["In cell 2 the guest leaves the film damaged, so a lower way probably exists, which may be a collective one."]}, "run_times": ["further relaxations at one charge, in r²SCAN at the searches' cutoff, in our DFT code, 3 runs (106 atoms): 62 to 71 s each on one H100.", "a stretch of the search for hops, in r²SCAN at the searches' cutoff, in our DFT code, 3 runs (106 atoms): 510 to 793 s each on one H100.", "bands that could complete a lower chain, in r²SCAN at the searches' cutoff, in our DFT code, 3 runs (106 atoms): 17 to 32 s each on one H100.", "single points in r²SCAN, with the search for lower states, in our DFT code, 8 runs (105 to 106 atoms): 245 to 897 s each on 8 vCPUs (AMD EPYC 9755).", "single points in r²SCAN, then r²SCAN+rVV10, then PBEsol, with the search for lower states, in our DFT code, 7 runs (106 atoms): 196 to 328 s each on 8 vCPUs (AMD EPYC 9755).", "single points in HSE06, then DD-PBE0, with the search for lower states, in our DFT code, 7 runs (106 atoms): 18 to 23 s each on one H100.", "relaxations of the film with the guest taken out, in r²SCAN at the searches' cutoff, in our DFT code, 3 runs (105 atoms): 205 to 354 s each on 4 vCPUs (AMD EPYC 9755)."]}